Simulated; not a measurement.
{"formula": "SrLaMg6", "space_group": "Amm2", "property": "optical response and colour of a metal", "method": {"name": "r²SCAN", "program": "dft", "known_error": "In our tests on 21 metals, its reflectance near 633 nm missed the measured one by 4 percentage points in the median, but by 19 to 28 in copper, TiN and AuAl₂, and in an earlier test by 38 in VN."}, "notes": ["The spectrum is that of independent particles, without local fields or spin–orbit coupling. The free electrons' damping isn't calculated, but taken as 0.1 eV. The transitions between bands are smeared by 0.1 eV, and their lifetimes, which would smooth peaks and dips, are left out.", "A reflectance is a flat surface's at normal incidence, and the colour is that of its mirror reflection in daylight. They and ε are means over polarisations. The film is free-standing and has that mean ε, and the sunlight is AM1.5G. The sphere is far smaller than the wavelength, and a value for a range is a mean over photon energy.", "r²SCAN misplaces the f levels of La, so the transitions from or to them are unreliable.", "The lowest plasmon is taken as the first energy at which ε₁ rises through zero with an ε₂ under 2, or under 5 if that zero is sharp. The strongest peak of energy loss can lie far higher. Over 8 eV ε₁ often grazes zero, so the plasmon can be many eV wide, and another zero could have counted. Its energy hasn't been tested against measurement."], "caution": "The crystal's structure or ground state is in some doubt; see the notes after the results.", "structure": {"cell": {"a": 5.287, "b": 7.283, "c": 11.949}, "sites": [["Sr", "2a", 0, 0, 0], ["La", "2b", 0.5, 0, 0.3079], ["Mg", "2a", 0, 0, 0.4895], ["Mg", "2b", 0.5, 0, 0.8095], ["Mg", "4d", 0, 0.2233, 0.739], ["Mg", "4e", 0.5, 0.2141, 0.571]], "relaxed_in": "r²SCAN", "starting_structure": "a calculated one from the Alexandria database"}, "values": {"unscreened_plasma_energy_of_free_electrons_eV": 3.2, "least_unscreened_plasma_energy_over_polarisations_eV": 3.11, "polarisation_of_plasmon_and_onset": "none, as they are those of the mean ε", "lowest_plasmon_eV": 10.18, "interband_onset_eV": null, "reflectance_percent": {"450 nm": 55, "550 nm": 68, "633 nm": 69, "650 nm": 69}, "permittivity_at_633_nm": {"ε1": -12, "ε2": 14}, "interband_ε2": {"0.5 eV": 99, "0.75 eV": 50, "1 eV": 35, "1.25 eV": 28, "1.5 eV": 21, "2 eV": 13, "3 eV": 7.6, "5 eV": 3.3}, "plasmonic_quality_−ε1/ε2_at_633_nm": 0.9, "colour_CIELAB": {"L*": 85, "a*": -1, "b*": 10, "C*": 10}, "sunlight_absorbed_by_an_opaque_piece_percent": 31, "daylight_through_a_10_nm_film_percent": 36, "width_of_hyperbolic_range_eV": 0.0, "absorption_of_a_small_sphere_in_water_um2_per_um3": {"400 to 700 nm": 26, "700 to 1350 nm": 4.7}, "mean_interband_ε2_from_800_to_2500_nm": 41}, "ground_state": {"method": "r²SCAN", "program": "dft", "energy_above_hull_meV_per_atom": 85, "magnetic_order": "none"}, "notes_on_the_results": {"notes": ["The free electrons' plasma energy is 3.20 eV (3.3 along a, 3.1 along b and 3.2 along c). With the transitions between bands, the lowest plasmon lies at 10.18 eV, where the mean ε₁ rises through zero and ε₂, with the free electrons' part, is 0.19.", "The mean ε₂ of the transitions between bands is already over 1 at 0.3 eV, the lowest energy that is looked at, so no onset is given. A clear window, in which it stays under 1 just above the plasmon, is looked for only where the plasmon lies under 5 eV.", "At 633 nm, depending on the polarisation, it reflects 72% along a, 65% along b and 70% along c, a contrast of 7 points.", "The absorption of a small sphere of it in water has no strong, clear peak between 0.5 and 5 eV, but rises to 167 μm² per μm³ by 5 eV. The sphere's plasmon needs ε₁ near −3.5 and a small ε₂.", "The remaining notes are on the crystal's structure and ground state.", "Learned potentials relaxed some other structures of this formula and put them higher, and DFT didn't calculate them, so one may still be lower."]}, "run_times": {"this_property": ["r²SCAN single point with independent-particle optics (8 atoms, 256 k-points, 64-point k-mesh for the optics, 123 bands, k·p interpolation between the k-points): 78 s on 4 vCPUs (AMD EPYC)."]}}